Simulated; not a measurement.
{"formula": "CaYCuTe2Se", "space_group": "Cmcm", "property": "band gap", "method": {"name": "HSE06, without phonons or spin–orbit coupling, but for the values that name the coupling", "program": "dft", "known_error": "In our tests on 80 compounds of Cu or Ag, HSE06 missed the measured gap by 0.35 eV on average, and was usually too narrow."}, "notes": ["The change that spin–orbit coupling makes to the gap is from HSE06 made self-consistent with it.", "Coordinates of k are in the reciprocal axes of the conventional cell."], "values": {"band_gap_eV": 1.17, "gap_type": "indirect", "valence_top_at": "Γ", "conduction_bottom_at": "zone-boundary point k = (0, 1, 0)", "least_direct_gap_eV": 1.6, "least_direct_gap_at": "zone-boundary point k = (0, 1, 0)", "band_gap_with_spin_orbit_eV": 1.01, "least_direct_gap_with_spin_orbit_eV": 1.46}, "structure": {"cell": {"a": 4.175, "b": 13.958, "c": 10.667}, "sites": [["Ca", "4c", 0, 0.2668, 0.25], ["Y", "4a", 0, 0, 0], ["Cu", "4c", 0, 0.5219, 0.25], ["Te", "8f", 0, 0.3513, 0.5694], ["Se", "4c", 0, 0.9219, 0.25]], "relaxed_in": "r²SCAN+rVV10", "starting_structure": "a calculated one from the Open Quantum Materials Database"}, "ground_state": {"method": "r²SCAN+rVV10", "program": "dft", "energy_above_hull_meV_per_atom": 36, "band_gap_eV": 0.79, "band_gap_with_spin_orbit_eV": 0.66, "magnetic_order": "none"}, "run_times": {"this_property": ["HSE06 single point with band energies (12 atoms, 81 k-points, bands at 4 k-points): 66 s on 16 vCPUs (AMD EPYC).", "HSE06 single point (12 atoms, 81 k-points): 2.9 min on 16 vCPUs (AMD EPYC).", "HSE06 single point (12 atoms, 12 k-points): 13 s on 16 vCPUs (AMD EPYC).", "HSE06+SOC single point (12 atoms, 12 k-points): 93 s on 16 vCPUs (AMD EPYC).", "Together these used 92 vCPU-minutes."]}}